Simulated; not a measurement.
{"formula": "LiSbS2", "space_group": "R-3", "property": "surface energy and band edges", "of": {"face": "(4 -1 -3 2)", "termination": "LiSb2S3 (out of Li6Sb6S10), with S at 0.26 Å, Li5Sb4S7 (out of Li6Sb6S10) at 2.70 Å and S at 3.00 Å beneath it as cut"}, "method": {"name": "r²SCAN on a slab", "program": "dft"}, "notes": ["The cut isn't flat, but goes round some atoms.", "The slab is bare and stoichiometric. A learned potential (PET-OMat) chose its cut and starting positions, from which r²SCAN relaxed it, with its middle held.", "The values leave out spin–orbit coupling.", "The remaining notes are on the crystal's structure and ground state.", "A real form can lie above another if it is made at high pressure or temperature. DFT can also misrank two forms, as r²SCAN puts rutile above anatase, and hcp Co above bcc.", "The gap in r²SCAN is typically 20 to 30% too narrow, by our tests."], "caution": "Some of these results are doubtful; see the notes after them.", "values": {"surface_energy_J_per_m2": null, "ionisation_energy_eV": null, "electron_affinity_eV": null}, "structure": {"cell": {"a": 14.029, "c": 9.398}, "sites": [["Li", "18f", 0.0124, 0.4222, 0.1747], ["Sb", "18f", 0.0515, 0.8788, 0.8169], ["S", "18f", 0.0054, 0.5796, 0.338], ["S", "18f", 0.0477, 0.8714, 0.3168]], "relaxed_in": "r²SCAN", "starting_structure": "a calculated one from the Materials Project", "slab": {"atoms": 144, "thickness_A": 16.4, "surface_cell": {"a": 8.68, "b": 22.53, "gamma": 85.2}}}, "ground_state": {"method": "r²SCAN", "program": "dft", "energy_above_hull_meV_per_atom": 16, "magnetic_order": "none"}, "notes_on_the_results": {"notes": ["More than 3.5 Å below the face, neighbouring atoms move 0.5 Å against each other as the slab relaxes, so it may no longer be a piece of this crystal. So its figures are unreliable, and none is given as a value.", "The cut breaks 9.2 Li–S (2.61 to 2.88 Å) bonds per nm², besides 10.3 Sb–S (3.06 to 3.22 Å) and 1.0 Li–S (3.06 Å) contacts, for the two new faces together.", "The remaining notes are on the crystal's structure and ground state.", "The crystal lies 16 meV per atom above another structure of this formula, one from our own calculations in space group Pnma."], "on_the_method": {"known_error": "None applies, since it gives no value."}}, "run_times": {"this_property": ["The learned potential PET-OMat, first guess at the structure, which DFT may not use (24 atoms): 11 s on 4 vCPUs (AMD EPYC).", "The learned potential PET-OMat, screening and relaxations of candidate slabs, 5 runs: from 7 s (at most 128 atoms) to 4.9 min (at most 128 atoms, 13 faces) on 16 vCPUs, summing to 16 min.", "r²SCAN relaxation in a fixed cell, 10 runs (cell with vacuum): from 16 s (48 atoms, 4 k-points, 6 steps) to 5.2 min (144 atoms, 9 k-points, 9 steps) on 16 vCPUs (AMD EPYC), summing to 14 min.", "r²SCAN single point, 16 runs: from 8 s (24 atoms, 27 k-points) to 10 min (144 atoms, 16 k-points, cell with vacuum) on 16 vCPUs, summing to 27 min.", "r²SCAN single point (24 atoms, 36 k-points): 58 s on 4 vCPUs (Intel Xeon).", "r²SCAN single point with band energies, 4 runs (cell with vacuum): from 2.8 min (144 atoms, 3 k-points, bands at 11 k-points) to 6.2 min (216 atoms, 4 k-points, bands at 14 k-points) on 16 vCPUs, summing to 16 min.", "r²SCAN single point with band energies (24 atoms, 3×3×3 k-mesh, bands at 1 k-point): 9 s on 4 vCPUs (AMD EPYC).", "HSE06 single point with band energies (24 atoms, 3×3×3 k-mesh, bands at 3 k-points): 33 s on 16 vCPUs (AMD EPYC).", "HSE06 single point, 3 runs (cell with vacuum): from 38 s (48 atoms, 4 k-points) to 3.7 min (144 atoms, 1 k-point) on 16 vCPUs (AMD EPYC), summing to 7.0 min.", "Together these used 21 vCPU-hours.", "These runs were for 5 cuts of its faces together."]}}